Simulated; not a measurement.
{"step": "Si3H8* → SiH3SiH2* + SiH3*", "covered_by": "Cl*, 10 in the cell, or 8.0 a nm²", "face": "tetragonal WSi₂(112)", "about": "Part of a network of reactions for the thermal atomic layer deposition of WSi2 on itself. The slab was cut from the crystal at rev-vdW-DF2's lattice (a = 3.226, c = 7.858 Å), and is 8.4 Å thick, with its lowest 57% of atoms held and Si outermost. In rev-vdW-DF2 it had the lowest surface energy of 19 endings of 9 low-index faces that aren't polar, each in its smallest cell, at chemical potentials midway between those of the film's equilibria with its two neighbouring solids. In rev-vdW-DF2's tests of this slab with Cl, CO and an adatom, a finer k-mesh than the energies' moved an energy of adsorption by up to 0.005 eV (0.3%), a wider cell (where the site was the same) by 0.04 eV (2.4%), and more held layers by 0.09 eV (5.5%), where the percentages are of those energies' mean size. Its outer atoms shift off their symmetric places, in patterns that lie within 0.02 eV a cell of one another. The film is taken to be this form of the crystal, though it may grow in another, or be amorphous.", "method": "Plane-wave PAW DFT in our DFT code. rev-vdW-DF2 made the structures and vibrations, from starts that learned potentials proposed, and r²SCAN+rVV10, optB88-vdW and RPBE are single points on those structures. optB88-vdW is close kin to rev-vdW-DF2, so their agreement shows little. RPBE has no dispersion, so it binds large fragments too weakly, to the slab and to each other. A star marks what is adsorbed. Energies are electronic, with no zero-point energy unless they say so. PET-MAD ran with D3 dispersion. The slab is W24Si60, with its lowest 48 atoms held, in a cell of 1.24 nm² by 27.5 Å, with a dipole correction. Its k-mesh is 2×2 shifted for structures and 3×3 for energies, which are extrapolated from a Gaussian smearing of 0.2 eV. Each energy had a search for lower electronic states. rev-vdW-DF2's also tested for a magnet, and the other methods have spin only where it found one. In a bond or a structure the slab's atoms are marked (s) and the layer's (l), and z is from the slab's highest atom under the layer alone. Atoms count as bonded within 1.22 times the sum of their covalent radii plus 0.1 Å, and hollows of different stacking aren't told apart. Wavenumbers are with the slab held still, so by the reduced mass the stretch of a bond to one of its atoms is too low, by up to about half where that atom is much the lighter. The layer is held still too, so the stretch of a heavy atom's bond to one of its light atoms can be several times too low. The layer's copies are spectators, and whatever the equation names is added to them. Every structure has that same count, which stay whole on the slab but are arranged anew, and its energy is taken against the layer alone, as its own search arranged it, which needn't be the lowest way. What is added can squeeze the spectators into the rest of a small cell, which can cost more than on a wide face at this coverage. Only a metal atom that is added, bare or in a complex, may bond to spectators, and not if one of its ligands is their like. Any other bond to one counts as another species, and so as another step. Whether such a layer would form, or last at a process's temperature, isn't tested here. Each reactant and product is at its lowest found, in a cell of its own with the whole layer. But Si3H8* was sought by landing the free molecule, so a lower form may lie behind a barrier. A path may pass through such a form, and the values still count from the given one.", "the_layer_alone_in_rev-vdW-DF2": {"copies_by_their_bonds": {"Cl to 1 Si": 9, "Cl to 1 Si and 1 W": 1}, "it_rebuilds_the_face": "It moves atoms of the slab by up to about 1.8 Å."}, "search": "The learned potential PET-MAD began 36 scans and 80 guesses with the bonds half made, tried tops in 240 further arrangements of the spectators, and refined the lowest. DFT tried 2 of its lowest paths, and a lower one may exist. Moves between sites, of the spectators too, are taken to be faster than the step.", "known_errors": ["Against 15 barriers of small molecules on Ru, Rh, Ir and NiAl, derived from measurements (three are those of functionals that match molecular beams, one of them RPBE), the mean absolute error was 0.41 eV (46% of the mean size) in rev-vdW-DF2, 0.50 (55%) in r²SCAN+rVV10, 0.35 (39%) in optB88-vdW and 0.16 (18%) in RPBE. On average rev-vdW-DF2 put the 7 from the gas 0.56 eV (77%) too low, the 5 splittings on the surface 0.29 eV (31%) too low and the 3 recombinations 0.28 eV (22%) too high. In rev-vdW-DF2, 29 differences between them of over 0.2 eV (0.87 on average) were 58% off, and 86% had the right sign. So rev-vdW-DF2 missed our pass mark (0.2 eV and 25%, with differences under 50% off and 85% right in sign). RPBE met it. Trends between faces are barely tested. No measured case had a halogen, a precursor or a large ligand, or was on Mo or a silicide.", "That check is of clean faces. Among spectators only two values were checked, water's binding among O on Ru and CO's barrier to burning among O on Rh (with 0.44 of a layer, against the measured 0.5), and the mean absolute error was 0.18 eV (20% of the mean size) in rev-vdW-DF2, 0.33 (37%) in r²SCAN+rVV10, 0.18 (21%) in optB88-vdW and 0.27 (30%) in RPBE. These are too few for a pass.", "A lower arrangement may exist. A fragment that is no step's reactant has seldom had such a start.", "Of 161 random states and tops on covered faces, a search twice as long from another seed found one lower by over 0.1 eV for 29 (18%), by 1.12 eV at most, and only a higher one for 25. It found one for 1 of the 2 that had none.", "In 14 random cases with no spin in the narrower cells, VASP's r²SCAN+rVV10 gave the saddles' heights over their two ends within 0.008 eV of this program's on average (1.0% of their mean size), and 0.04 eV at worst."], "outcome": "The top is a saddle that was converged on DFT's forces, with a negative curvature along its mode. DFT relaxations from its two sides gave the structures before and after it. Those could stop at 0.05 eV/Å, so either may be a shelf and no true minimum.", "top_above_the_reactants_eV": {"covered": {"r²SCAN+rVV10": 2.11, "optB88-vdW": 2.24, "RPBE": 3.44}, "clean": {"rev-vdW-DF2": 0.51, "r²SCAN+rVV10": 0.44, "optB88-vdW": 0.62, "RPBE": 0.73}}, "top_above_the_free_molecule_eV": {"covered": {"r²SCAN+rVV10": 1.62, "optB88-vdW": 1.59, "RPBE": 3.79, "signs": "agree"}, "clean": {"rev-vdW-DF2": -0.04, "r²SCAN+rVV10": -0.08, "optB88-vdW": -0.02, "RPBE": 1.01}}, "top_above_the_products_eV": {"covered": {"r²SCAN+rVV10": 1.87, "optB88-vdW": 1.47, "RPBE": 1.57}, "clean": {"rev-vdW-DF2": 1.91, "r²SCAN+rVV10": 2.02, "optB88-vdW": 1.99, "RPBE": 2.17}}, "reaction_energy_eV": {"covered": {"rev-vdW-DF2": 0.45, "r²SCAN+rVV10": 0.23, "optB88-vdW": 0.76, "RPBE": 1.87, "signs": "agree"}, "clean": {"rev-vdW-DF2": -1.4, "r²SCAN+rVV10": -1.58, "optB88-vdW": -1.38, "RPBE": -1.44}}, "rise_of_the_top_from_the_clean_face_eV": {"r²SCAN+rVV10": 1.71, "RPBE": 2.78, "signs": "agree"}, "rates": {"about": "By transition-state theory, at kT/h over the highest in free energy of the top and the two sides, with no tunnelling, diffusion or count of equivalent paths. Where two fragments meet, a constant is per site, and is to be multiplied by both coverages. The adsorbate's atoms vibrate harmonically on a rigid slab, with imaginary modes and those under 50 cm⁻¹ raised to that, which understates the entropy of what is loosely bound. They leave out the layer's own vibrations and the entropy of its arrangements.", "°C": [200, 300, 400], "forward": {"rev-vdW-DF2_zero_point_change_to_the_top_eV": 0.03, "rev-vdW-DF2_prefactor_over_the_top_at_300_°C_per_s": "4.5e+10", "log10_rate_constant_per_s": {"rev-vdW-DF2": [-11.9, -8.0, -5.3], "r²SCAN+rVV10": [-12.1, -8.1, -5.4], "optB88-vdW": [-13.5, -9.3, -6.3], "RPBE": [-26.3, -19.9, -15.4], "range": [14.4, 11.9, 10.1], "range_without_RPBE": [1.6, 1.3, 1.0]}}, "backward": {"rev-vdW-DF2_zero_point_change_to_the_top_eV": -0.01, "rev-vdW-DF2_prefactor_over_the_top_at_300_°C_per_s": "8.1e+12", "log10_rate_constant_per_s": {"rev-vdW-DF2": [-4.5, -1.4, 0.8], "r²SCAN+rVV10": [-7.0, -3.5, -1.0], "optB88-vdW": [-2.7, 0.1, 2.0], "RPBE": [-3.8, -0.8, 1.2], "range": [4.3, 3.6, 3.0], "range_without_RPBE": [4.3, 3.6, 3.0]}}, "from_the_gas": {"about": "Of an ideal gas that is trapped at every collision, and then either leaves or takes this step, on 15 sites a nm². It assumes a free way to where the path begins, which may be a ready hole in the layer, so the real chance may be orders of magnitude lower.", "collisions_per_site_and_s_at_10_Pa": [8400.0, 7600.0, 7000.0], "log10_chance_per_collision_if_the_way_in_is_free": {"rev-vdW-DF2": [-23.9, -20.7, -18.4], "r²SCAN+rVV10": [-24.0, -20.8, -18.5], "optB88-vdW": [-23.7, -20.5, -18.2], "RPBE": [-47.2, -39.9, -34.8], "range": [23.5, 19.4, 16.6], "range_without_RPBE": [0.3, 0.3, 0.3]}}}, "in_rev-vdW-DF2": {"apart": {"Si3H8*": "it lies clear of the slab", "SiH3SiH2*": "Si to 1 Si", "SiH3*": "Si to 2 Si and 1 W; H to 1 Si"}, "along_the_path": {"before": {"eV_against_the_top_on_the_structures_mesh": -0.82, "parting_Si5–Si8_Å": 2.35, "bonded": "no bond to the slab"}, "top": {"eV_against_the_top_on_the_structures_mesh": 0.0, "parting_Si5–Si8_Å": 2.7, "bonded": "Si to 1 Si (×2)"}, "after": {"eV_against_the_top_on_the_structures_mesh": -0.67, "parting_Si5–Si8_Å": 3.73, "bonded": "Si to 1 Si (×2)"}}, "at_the_top": {"bonds_to_the_slab_Å": {"Si5–Si(s)": [2.68], "Si8–Si(s)": [2.62]}, "own_bonds_Å": {"Si1–H2": 1.49, "Si1–H3": 1.48, "Si1–H4": 1.49, "Si1–Si5": 2.36, "Si5–H6": 1.49, "Si5–H7": 1.5, "Si5–Si8": 2.7, "Si8–H9": 1.48, "Si8–H10": 1.48, "Si8–H11": 1.49}, "bader_charge_e": 0.29, "bader_charges_e": {"Si1": 2.08, "Si5": 1.19, "Si8": 2.01}, "work_function_eV": {"the_layer_alone": 5.82, "with_it": 4.96}, "wavenumbers_cm-1": "117i 69 77 109 126 137 161 220 240 344 391 414 447 485 526 581 614 637 806 829 857 906 912 916 931 2102 2148 2151 2161 2169 2194 2222 2242", "to_the_nearest_spectators_Å": ["H9–Cl(l) 2.37", "H3–Cl(l) 2.70", "H10–Cl(l) 2.90"], "structure_Å": "Si1 0.00 0.00 2.46; H2 -0.64 0.97 3.40; H3 -1.01 -0.58 1.54; H4 0.64 -1.10 3.25; Si5 1.76 1.11 1.36; H6 2.72 1.54 2.41; H7 1.48 2.34 0.56; Si8 3.33 -1.08 1.31; H9 2.49 -2.30 1.30; H10 4.66 -1.28 0.69; H11 3.48 -0.64 2.73; Si(s) 2.68 0.08 -0.94; Cl(l) 0.58 -2.64 -0.05; Cl(l) -2.69 0.80 -0.06; Cl(l) 6.92 -2.92 -0.10"}}, "notes": ["In RPBE the reactant lies above the free molecule at this structure, so barriers and rates from that state mean little there."], "doubts": ["Some of these results are doubtful; see the notes after them."], "notes_on_the_results": {"doubts": ["Si3H8*, with the layer, moves an atom of the slab by about 1.75 Å, so it doesn't simply lie on the face as that was cut.", "SiH3SiH2*, with the layer, moves an atom of the slab by about 1.75 Å, so it doesn't simply lie on the face as that was cut.", "SiH3*, with the layer, moves an atom of the slab by about 1.9 Å, so it doesn't simply lie on the face as that was cut.", "In rev-vdW-DF2 2 of 3 starts of SiH3* on the clean face didn't stay as they were. The lowest of those became SiH2* + H*, 0.44 eV below the given state, which may be short-lived.", "The top, with the layer, moves an atom of the slab by about 1.72 Å, so it doesn't simply lie on the face as that was cut."]}, "run_times": ["a search for a fragment's layers with the learned potential PET-MAD (102 atoms): 2,910 s on 16 vCPUs (AMD EPYC).", "anneals by molecular dynamics, and relaxations with a learned potential, and not DFT (94 atoms): 142 s on one shared H100.", "relaxations with a learned potential, and not DFT (94 atoms): 2 s on one shared H100.", "rev-vdW-DF2 relaxation of a slab in our DFT code, 5 runs (94 atoms): 66 to 260 s each on 16 vCPUs (AMD EPYC, Intel Xeon).", "rev-vdW-DF2 single point on a slab in our DFT code, with a search for lower electronic states, 4 runs (94 to 105 atoms): 36 to 305 s each on 16 vCPUs (AMD EPYC, Intel Xeon).", "a search for a fragment's poses with the learned potential PET-MAD (95 atoms): 637 s on 16 vCPUs (AMD EPYC).", "a search for a step's saddles with the learned potential PET-MAD, 2 runs (95 to 105 atoms): 2,013 to 6,258 s each on 16 vCPUs (AMD EPYC).", "a search for a fragment's poses among spectators with the learned potential PET-MAD (105 atoms): 1,178 s on 16 vCPUs (Intel Xeon).", "rev-vdW-DF2 search for a saddle and its ends in our DFT code, with the learned potential PET-MAD choosing the steps (105 atoms): 1,060 s on 16 vCPUs (AMD EPYC).", "r²SCAN+rVV10 single point on a slab in our DFT code, with a search for lower electronic states, 2 runs (94 to 105 atoms): 123 to 132 s each on 16 vCPUs (AMD EPYC).", "optB88-vdW single point on a slab in our DFT code, with a search for lower electronic states, 2 runs (94 to 105 atoms): 36 to 75 s each on 16 vCPUs (AMD EPYC, Intel Xeon).", "RPBE single point on a slab in our DFT code, with a search for lower electronic states, 2 runs (94 to 105 atoms): 33 to 37 s each on 16 vCPUs (AMD EPYC).", "rev-vdW-DF2 force constants of an adsorbate by finite differences in our DFT code, 2 runs (105 atoms): 498 to 1,316 s each on 16 vCPUs (Intel Xeon)."]}